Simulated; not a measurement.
{"material": "amorphous La₂O₃", "defect": "W in place of La", "method": "These results are calculated by density functional theory, in the hybrid HSE06 unless a key names another functional. The film is modelled by 6 periodic cells, with no surface, which were chosen from 9 for a low energy and a wide gap. First the learned potential PET-MAD-S 1.6 quenched them from the melt at about 400 K/ps, with springs to keep hot anions from pairing. r²SCAN then aged each by keeping whichever of over 100 local disturbances lowered it, and r²SCAN+rVV10 relaxed it to zero stress. Plain r²SCAN then relaxed its atoms once more. Each site is a random La atom of a cell. The film only relaxes about the defect, and isn't melted or annealed with it, so an impurity that was there during growth may be bonded otherwise. Our plane-wave PAW DFT code relaxed each charge at fixed volume and spin, first in r²SCAN (500 eV) from distorted starts and from the neighbouring charges' structures, and then in HSE06 (450 eV) from the best of those, at Γ. Spin–orbit coupling and zero-point motion are left out. Charged cells have Kumagai and Oba's correction, and vertical levels that of Gake et al., both in our own code, with the film's dielectric constants from perturbation theory in r²SCAN, at Γ in one to three of its cells.", "known_error": "In our tests, mostly on vacancies, H and main-group guests in oxides and nitrides, a site's thermodynamic level in HSE06 moved by 0.05 eV in VASP at the same structures (root mean square), by 0.2 in a cell four times as large, and by 0.2 with 60% more starts, which moved a mean of six sites by 0.1. Most hardly moved, and a few by 1 eV or more. Those starts moved HSE06's vertical levels by 0.4 eV, and formation energies in both HSE06 and r²SCAN by 0.2, apart from two sites in Si₃N₄. Where we compared them, HSE06's gaps of such cells lay from about 1.5 eV under measured ones (SiO₂ and AlN) to about 1 over (Nb₂O₅), so whether a level near an edge is in a real film's gap isn't settled.", "check_against_measurements": "In HSE06, eleven vertical levels in amorphous oxides were 0.9 eV from measured absorption, photoemission and detrapping energies (root mean square), which misses our bar of 0.6, though an absorption also has the attraction that these leave out. The error in a change was 1.2 eV, against 2.1 for predicting none. HSE06's thermodynamic levels in two silicate glasses failed against redox potentials in melts: under 80% of pairs were in order, and changes were worse than predicting none. A melt compensates each charge and these cells don't, and the errors follow the defect's charge, by about 1 eV for each unit.", "definitions": "A level is the Fermi level at which two relaxed charges are equal in energy, whatever barrier lies between them. A vertical level keeps the atoms of its first charge, and has no attraction between electron and hole. Each method's edges are its own highest filled and lowest empty levels of the same cell with nothing added. They can be tail states, and they and the film's own traps can lie on the miscoordinated atoms that a fast quench leaves. U is the level at which a charge gains an electron less that at which it loses one. It is given only at sites where every carrier is on or beside the defect, and the spin on the W changes in both steps with no bond between anions made or broken, so its mean needn't be the difference of the mean levels. A carrier counts as spread if under about half of it lies in a sphere of 15 atoms' volume. So small a cell can't hold a shallow, hydrogen-like state. A state with no unpaired electron is spin-restricted. Each method has its own state of each charge, which is the lowest that it found, except that one with a spread carrier has to be 0.7 eV lower to count, and one with a carrier trapped elsewhere 0.5 eV. Charges that weren't tried can be lower, as the film itself can trap further carriers. A bond is any contact within 0.45 Å of the covalent radii's sum that no third atom bridges at over 80°. Formation energies have the Fermi level at the method's own valence edge, and exchange atoms with bcc W and double hcp La. They leave out what the glass itself gained, where undoing the defect shows a gain. If the W held all the change, its formal valence would be the charge plus 3. An atom's spin or share is that in its Voronoi cell.", "charges_tried": ["+3", "+2", "+1", "0", "−1"], "site": "6 of 6", "caution": "Some of these results are doubtful; see the notes after them.", "place_angstrom": [5.13, 8.79, 6.54], "bonds_of_the_La_that_was_there_in_r2scan": "O at 2.33, O at 2.35, O at 2.39, O at 2.44, O at 2.63, O at 3.10 Å", "the_host_cells_atoms_by_number_of_bonds_in_r2scan": {"La": {"5": 3, "6": 23, "7": 14, "8": 2}, "O": {"3": 3, "4": 44, "5": 16}}, "structure_before_relaxing_made_from_the_r2scan_host": {"lattice_angstrom": [[11.763, 0.133, 0.508], [0.148, 12.619, -0.641], [0.507, -0.644, 12.442]], "positions_angstrom": {"La1": [4.9, 6.65, 0.11], "La2": [3.25, 6.05, 3.95], "La3": [11.26, 0.66, 9.32], "La4": [10.27, 8.8, 2.62], "La5": [2.39, 3.33, 6.77], "La6": [8.41, 4.09, 10.87], "La7": [2.24, -0.14, 11.68], "La8": [8.56, 5.63, 2.0], "La9": [11.44, 1.19, 5.77], "La10": [11.15, 10.33, 11.17], "La11": [7.39, 9.09, 0.15], "La12": [10.57, 4.49, 8.13], "La13": [5.77, 4.69, 7.75], "La14": [5.37, 11.52, 13.13], "La15": [9.02, 0.75, 11.76], "La16": [5.88, 3.0, 1.33], "La17": [10.83, 2.67, 1.48], "La18": [8.22, 11.24, 5.18], "La19": [4.63, 0.29, 8.05], "La20": [3.09, 0.0, 4.68], "La21": [10.42, 10.08, 7.62], "La22": [5.29, 2.91, 4.64], "La23": [7.67, 7.21, 9.2], "La24": [2.41, 2.78, 2.23], "La25": [2.46, 9.59, 0.31], "La26": [1.73, 9.49, 4.25], "La27": [8.2, 12.56, 1.99], "La28": [4.46, 2.84, 10.71], "La29": [0.79, 7.15, 7.1], "La30": [11.17, 6.83, 11.3], "La31": [8.42, 7.64, 5.76], "La32": [1.03, 3.37, 10.28], "La33": [7.15, 10.84, 9.11], "La34": [8.69, 2.94, 4.54], "La35": [11.38, 5.59, 4.7], "La36": [3.19, 6.36, 9.71], "La37": [1.31, 6.09, 0.81], "La38": [11.7, 11.97, 2.15], "La39": [7.97, 1.79, 7.76], "La40": [2.54, 10.24, 7.99], "La41": [5.28, 9.07, 2.79], "O42": [1.47, 4.91, 2.9], "O43": [10.33, 1.34, 3.71], "O44": [7.55, 0.8, 4.77], "O45": [3.27, 7.17, 1.8], "O46": [4.41, 1.22, 3.04], "O47": [1.11, 7.24, 4.57], "O48": [9.79, 9.48, 5.41], "O49": [9.73, 9.42, 0.28], "O50": [0.74, 4.85, 6.16], "O51": [6.69, 0.79, 0.65], "O52": [1.86, 7.25, 11.5], "O53": [3.02, 7.94, 7.86], "O54": [6.02, 2.31, 9.01], "O55": [9.95, 2.95, 6.5], "O56": [3.56, 10.74, 2.41], "O57": [0.97, 1.09, 1.41], "O58": [6.95, 3.37, 6.25], "O59": [11.13, 8.57, 9.47], "O60": [6.77, 7.31, 1.73], "O61": [8.06, 9.31, 7.71], "O62": [3.36, 11.28, 6.01], "O63": [6.32, 3.8, 12.03], "O64": [1.75, 2.03, 4.67], "O65": [10.68, 6.77, 1.2], "O66": [4.11, 1.57, 6.24], "O67": [8.5, 3.43, 0.53], "O68": [10.13, 4.22, 3.13], "O69": [8.18, 4.81, 8.68], "O70": [12.67, 11.51, 9.62], "O71": [6.72, 9.39, 4.86], "O72": [3.74, 2.07, 0.28], "O73": [3.93, 10.87, 11.56], "O74": [0.88, 9.51, 6.49], "O75": [3.46, 4.86, 11.63], "O76": [0.66, 9.4, 2.09], "O77": [10.22, 12.44, 6.68], "O78": [3.91, 8.33, 4.59], "O79": [7.13, 3.88, 3.13], "O80": [4.99, 10.53, 8.24], "O81": [4.28, 4.15, 2.76], "O82": [9.38, 6.87, 3.82], "O83": [7.45, 9.13, 10.51], "O84": [1.0, 11.84, 3.81], "O85": [10.2, 6.61, 6.96], "O86": [9.74, 0.25, 0.97], "O87": [6.65, 10.83, 1.75], "O88": [8.63, 6.46, 11.32], "O89": [9.62, 11.54, 9.63], "O90": [4.85, 8.98, 0.29], "O91": [0.86, 3.81, 0.19], "O92": [3.5, 4.12, 8.79], "O93": [6.42, 6.92, 7.04], "O94": [0.72, 11.12, -0.45], "O95": [9.54, 11.03, 2.99], "O96": [9.22, 2.01, 9.71], "O97": [11.63, 1.48, 11.48], "O98": [3.16, 1.04, 9.76], "O99": [0.98, 5.73, 9.03], "O100": [10.74, 4.51, 10.67], "O101": [6.94, -0.33, 7.74], "O102": [5.66, 6.17, 9.94], "O103": [4.16, 4.63, 5.79], "O104": [12.28, 2.61, 8.56], "W105": [5.13, 8.79, 6.54]}}, "gap_in_hse06_ev": 4.62, "gap_in_r2scan_ev": 3.64, "levels": [{"charges": "+3/+2", "above_valence_edge_in_hse06_ev": 3.13, "below_conduction_edge_in_hse06_ev": 1.49, "above_valence_edge_in_r2scan_ev": 2.48}, {"charges": "+2/+1", "above_valence_edge_in_hse06_ev": 2.75, "below_conduction_edge_in_hse06_ev": 1.88, "above_valence_edge_in_r2scan_ev": 1.98}, {"charges": "+1/0", "above_valence_edge_in_hse06_ev": 3.46, "below_conduction_edge_in_hse06_ev": 1.16, "above_valence_edge_in_r2scan_ev": 2.77}, {"charges": "0/−1", "above_valence_edge_in_hse06_ev": 4.21, "below_conduction_edge_in_hse06_ev": 0.41, "above_valence_edge_in_r2scan_ev": 3.32}, {"charges": "+3/+1", "above_valence_edge_in_hse06_ev": 2.94, "below_conduction_edge_in_hse06_ev": 1.68, "above_valence_edge_in_r2scan_ev": 2.23}], "vertical_levels": [{"from_charge": "+3", "to_charge": "+2", "above_valence_edge_in_hse06_ev": 4.34, "below_conduction_edge_in_hse06_ev": 0.28}, {"from_charge": "+2", "to_charge": "+3", "above_valence_edge_in_hse06_ev": 1.86, "below_conduction_edge_in_hse06_ev": 2.77}, {"from_charge": "+1", "to_charge": "+2", "above_valence_edge_in_hse06_ev": 0.78, "below_conduction_edge_in_hse06_ev": 3.85}, {"from_charge": "0", "to_charge": "+1", "above_valence_edge_in_hse06_ev": 2.27, "below_conduction_edge_in_hse06_ev": 2.36}, {"from_charge": "−1", "to_charge": "0", "above_valence_edge_in_hse06_ev": 3.05, "below_conduction_edge_in_hse06_ev": 1.58}], "u_by_charge_in_hse06_ev": {"+2": -0.38, "+1": 0.71, "0": 0.75}, "states_in_hse06": [{"charge": "+3", "unpaired_electrons": 0, "lowest_of_the_charges_tried_at_fermi_levels": "below 2.94 eV", "correction_included_in_hse06_ev": 0.41, "bonds_of_the_added_W": "O at 1.81, O at 1.81, O at 1.88, O at 1.90, O at 1.96 Å", "unpaired_electrons_tried_in_either_method": [0], "starts": {"HSE06": 1, "r²SCAN": 7}, "largest_force_ev_per_angstrom": 0.028, "relaxed_positions_of_atoms_that_moved_over_0.15_angstrom": {"La13": [5.7, 4.56, 7.8], "La18": [8.35, 11.34, 5.26], "La33": [7.3, 10.73, 9.01], "La40": [2.55, 10.27, 7.83], "O45": [3.37, 7.21, 1.94], "O53": [3.49, 7.92, 7.44], "O56": [3.53, 10.65, 2.53], "O61": [8.32, 9.14, 7.85], "O62": [3.23, 11.6, 6.2], "O70": [12.64, 11.47, 9.46], "O71": [6.42, 9.19, 5.28], "O78": [4.03, 8.32, 4.91], "O80": [5.18, 9.89, 7.59], "O83": [7.27, 9.11, 10.52], "O93": [6.14, 7.1, 6.94], "O98": [3.36, 0.91, 9.83], "W105": [5.09, 8.49, 6.45]}}, {"charge": "+2", "unpaired_electrons": 1, "carriers": "on or beside the defect", "correction_included_in_hse06_ev": 0.13, "bonds_of_the_added_W": "O at 1.83, O at 1.88, O at 1.90, O at 1.98, O at 2.20 Å", "atoms_with_most_spin": [{"atom": "W105", "spin": 0.69}], "unpaired_electrons_tried_in_either_method": [1], "starts": {"HSE06": 1, "r²SCAN": 9}, "largest_force_ev_per_angstrom": 0.037, "relaxed_positions_of_atoms_that_moved_over_0.15_angstrom": {"La23": [7.52, 7.19, 9.28], "La33": [7.31, 10.73, 9.02], "La40": [2.58, 10.18, 7.84], "O45": [3.36, 7.21, 1.95], "O53": [3.35, 7.87, 7.61], "O56": [3.55, 10.65, 2.55], "O59": [11.3, 8.6, 9.47], "O61": [8.33, 9.15, 7.87], "O62": [3.29, 11.55, 6.19], "O71": [6.5, 9.24, 5.24], "O78": [4.03, 8.32, 4.92], "O80": [5.21, 9.9, 7.7], "O83": [7.27, 9.13, 10.54], "O85": [10.3, 6.6, 6.85], "O93": [6.14, 7.1, 7.02], "O98": [3.35, 0.96, 9.83], "W105": [5.08, 8.57, 6.45]}}, {"charge": "+1", "unpaired_electrons": 0, "carriers": "on or beside the defect", "lowest_of_the_charges_tried_at_fermi_levels": "above 2.94 eV and below 3.46 eV", "correction_included_in_hse06_ev": 0.07, "bonds_of_the_added_W": "O at 1.84, O at 1.88, O at 1.89, O at 1.89, La at 3.92 Å", "other_minima": [{"uncorrected_energy_over_this_in_hse06_ev": 0.18, "unpaired_electrons": 0}], "unpaired_electrons_tried_in_either_method": [0, 2], "starts": {"HSE06": 2, "r²SCAN": 15}, "largest_force_ev_per_angstrom": 0.027, "relaxed_positions_of_atoms_that_moved_over_0.15_angstrom": {"La2": [3.26, 5.78, 4.0], "La4": [10.4, 8.68, 2.79], "La5": [2.37, 3.49, 6.7], "La7": [2.48, -0.25, 11.58], "La10": [11.28, 10.31, 11.0], "La11": [7.5, 9.17, 0.29], "La13": [5.84, 4.46, 7.8], "La14": [5.54, 11.28, 13.5], "La15": [8.92, 0.55, 11.68], "La17": [10.81, 2.7, 1.3], "La18": [7.65, 11.04, 4.85], "La19": [4.38, 0.57, 8.25], "La20": [3.0, 0.05, 4.8], "La21": [10.26, 10.21, 7.49], "La22": [5.37, 2.78, 4.69], "La23": [7.59, 7.19, 9.46], "La26": [1.58, 9.51, 4.02], "La27": [8.42, 12.6, 2.04], "La28": [4.47, 3.0, 10.85], "La31": [8.38, 7.53, 5.93], "La33": [6.61, 10.44, 8.86], "La38": [11.75, 11.99, 1.96], "La39": [7.92, 1.4, 7.74], "La40": [2.59, 10.22, 7.76], "La41": [5.12, 8.85, 2.87], "O43": [10.24, 1.31, 3.56], "O44": [7.62, 0.7, 4.9], "O45": [3.41, 7.18, 1.93], "O46": [4.36, 1.12, 3.14], "O47": [0.34, 7.57, 3.66], "O48": [9.29, 9.53, 5.35], "O49": [9.78, 9.39, 0.05], "O50": [1.48, 5.39, 5.67], "O51": [6.74, 0.64, 0.87], "O53": [3.49, 7.82, 7.58], "O55": [10.41, 3.47, 6.01], "O56": [3.54, 10.61, 2.73], "O57": [0.96, 1.16, 1.21], "O58": [7.13, 3.2, 6.35], "O61": [8.21, 9.0, 7.88], "O62": [3.14, 11.73, 6.26], "O63": [6.37, 3.9, 12.15], "O66": [4.05, 1.71, 6.29], "O67": [8.41, 3.26, 0.41], "O69": [8.17, 4.98, 8.72], "O70": [12.88, 11.53, 9.54], "O71": [6.19, 8.88, 5.28], "O72": [3.81, 2.25, 0.29], "O73": [4.02, 10.91, 11.99], "O74": [0.74, 9.45, 6.31], "O75": [3.53, 4.99, 11.67], "O76": [0.73, 9.61, 1.84], "O77": [10.24, 12.64, 6.7], "O78": [3.65, 8.2, 4.91], "O80": [4.42, 11.21, 8.91], "O81": [4.31, 3.99, 2.89], "O82": [9.19, 6.78, 3.92], "O83": [7.33, 9.22, 10.66], "O85": [10.38, 6.47, 6.84], "O86": [9.76, 0.2, 0.82], "O87": [6.73, 10.73, 2.53], "O88": [8.47, 6.46, 11.5], "O89": [9.84, 11.56, 9.49], "O90": [4.97, 9.19, 0.54], "O91": [0.73, 4.02, 0.04], "O93": [6.14, 6.94, 7.14], "O94": [0.85, 11.12, -0.62], "O95": [9.67, 10.94, 2.8], "O97": [11.51, 1.59, 11.38], "O98": [2.9, 1.48, 9.9], "O99": [1.01, 5.66, 8.81], "O101": [6.73, -0.6, 7.75], "O102": [5.56, 6.3, 10.08], "O103": [4.37, 4.52, 5.81], "O104": [12.18, 2.7, 8.39], "W105": [4.88, 8.0, 6.32]}}, {"charge": "0", "unpaired_electrons": 1, "carriers": "on or beside the defect", "lowest_of_the_charges_tried_at_fermi_levels": "above 3.46 eV and below 4.21 eV", "bonds_of_the_added_W": "O at 1.84, O at 1.90, O at 2.03, O at 2.04, La at 3.70 Å", "atoms_with_most_spin": [{"atom": "W105", "spin": 0.77}, {"atom": "O71", "spin": 0.1, "from_the_added_atom_angstrom": 2.0, "bonds": "W at 2.04, La at 2.51, La at 2.53, La at 2.53 Å"}], "other_minima": [{"uncorrected_energy_over_this_in_hse06_ev": 0.26, "unpaired_electrons": 1}], "unpaired_electrons_tried_in_either_method": [1, 3], "starts": {"HSE06": 2, "r²SCAN": 16}, "largest_force_ev_per_angstrom": 0.04, "relaxed_positions_of_atoms_that_moved_over_0.15_angstrom": {"La2": [3.26, 5.8, 4.03], "La4": [10.41, 8.68, 2.78], "La5": [2.37, 3.5, 6.7], "La6": [8.45, 3.94, 10.89], "La7": [2.5, -0.27, 11.57], "La10": [11.31, 10.29, 11.01], "La11": [7.48, 9.18, 0.26], "La13": [5.83, 4.48, 7.8], "La14": [5.54, 11.27, 13.52], "La15": [8.9, 0.5, 11.68], "La17": [10.81, 2.69, 1.28], "La18": [7.59, 10.98, 4.86], "La19": [4.36, 0.58, 8.27], "La20": [3.01, 0.05, 4.81], "La21": [10.24, 10.19, 7.49], "La22": [5.38, 2.78, 4.69], "La23": [7.59, 7.18, 9.45], "La26": [1.59, 9.51, 4.03], "La27": [8.43, 12.59, 2.06], "La28": [4.47, 3.02, 10.86], "La31": [8.32, 7.54, 5.89], "La33": [6.48, 10.33, 8.77], "La38": [11.77, 12.0, 1.97], "La39": [7.9, 1.38, 7.75], "La40": [2.59, 10.19, 7.75], "La41": [5.14, 8.83, 2.91], "O43": [10.24, 1.31, 3.58], "O44": [7.59, 0.69, 4.9], "O45": [3.41, 7.18, 1.95], "O47": [0.36, 7.57, 3.65], "O48": [9.29, 9.54, 5.33], "O49": [9.76, 9.38, 0.04], "O50": [1.48, 5.38, 5.66], "O51": [6.75, 0.63, 0.9], "O53": [3.29, 7.74, 7.61], "O55": [10.41, 3.47, 6.0], "O56": [3.56, 10.63, 2.73], "O57": [0.97, 1.18, 1.21], "O58": [7.13, 3.2, 6.36], "O59": [11.26, 8.52, 9.4], "O61": [8.24, 8.97, 7.86], "O62": [3.12, 11.76, 6.28], "O63": [6.37, 3.89, 12.15], "O66": [4.06, 1.72, 6.29], "O67": [8.4, 3.23, 0.4], "O69": [8.18, 4.96, 8.71], "O70": [12.92, 11.53, 9.57], "O71": [6.29, 8.86, 5.16], "O72": [3.82, 2.27, 0.3], "O73": [4.03, 10.9, 12.0], "O74": [0.71, 9.47, 6.31], "O75": [3.53, 4.99, 11.7], "O76": [0.74, 9.61, 1.84], "O77": [10.23, 12.66, 6.71], "O78": [3.63, 8.32, 4.93], "O80": [4.35, 11.25, 8.95], "O81": [4.31, 4.01, 2.9], "O82": [9.2, 6.78, 3.9], "O83": [7.3, 9.22, 10.62], "O85": [10.39, 6.46, 6.82], "O87": [6.75, 10.72, 2.51], "O88": [8.48, 6.46, 11.49], "O89": [9.91, 11.55, 9.51], "O90": [4.97, 9.17, 0.54], "O91": [0.7, 4.04, 0.03], "O93": [6.11, 7.0, 7.21], "O94": [0.88, 11.12, -0.6], "O95": [9.71, 10.93, 2.77], "O96": [9.09, 1.93, 9.65], "O97": [11.5, 1.59, 11.37], "O98": [2.88, 1.51, 9.91], "O99": [0.98, 5.62, 8.8], "O101": [6.7, -0.61, 7.79], "O102": [5.56, 6.26, 10.08], "O103": [4.38, 4.52, 5.81], "O104": [12.17, 2.69, 8.37], "W105": [4.86, 8.05, 6.36]}}, {"charge": "−1", "unpaired_electrons": 2, "carriers": "on or beside the defect", "lowest_of_the_charges_tried_at_fermi_levels": "above 4.21 eV", "correction_included_in_hse06_ev": 0.07, "bonds_of_the_added_W": "O at 1.94, O at 1.97, O at 2.02, O at 2.08, La at 3.64 Å", "atoms_with_most_spin": [{"atom": "W105", "spin": 1.34}, {"atom": "O93", "spin": 0.12, "from_the_added_atom_angstrom": 1.9, "bonds": "W at 1.94, La at 2.49, La at 2.55, La at 2.57 Å"}, {"atom": "O53", "spin": 0.11, "from_the_added_atom_angstrom": 2.0, "bonds": "W at 2.02, La at 2.53, La at 2.60, La at 2.63 Å"}], "other_minima": [{"uncorrected_energy_over_this_in_hse06_ev": -0.48, "unpaired_electrons": 2, "carriers": "some trapped elsewhere in the film"}, {"uncorrected_energy_over_this_in_hse06_ev": 0.02, "unpaired_electrons": 0}, {"uncorrected_energy_over_this_in_hse06_ev": 0.3, "unpaired_electrons": 4, "carriers": "some trapped elsewhere in the film"}], "unpaired_electrons_tried_in_either_method": [0, 2, 4], "starts": {"HSE06": 4, "r²SCAN": 20}, "largest_force_ev_per_angstrom": 0.027, "relaxed_positions_of_atoms_that_moved_over_0.15_angstrom": {"La3": [11.48, 0.59, 9.39], "La7": [2.58, -0.28, 11.58], "La9": [11.32, 1.1, 5.76], "La10": [11.38, 10.29, 11.1], "La14": [5.56, 11.36, 13.54], "La15": [8.96, 0.54, 11.71], "La18": [7.6, 11.06, 5.02], "La19": [4.42, 0.61, 8.23], "La20": [3.0, 0.1, 4.81], "La21": [10.26, 10.19, 7.57], "La23": [7.58, 7.18, 9.33], "La27": [8.46, 12.56, 2.08], "La28": [4.51, 3.03, 10.8], "La33": [6.47, 10.38, 8.78], "La38": [11.86, 12.02, 2.05], "La39": [7.98, 1.57, 7.76], "La40": [2.68, 10.18, 7.77], "La41": [5.23, 8.91, 2.94], "O44": [7.67, 0.71, 4.89], "O45": [3.38, 7.22, 1.91], "O47": [1.02, 7.27, 4.44], "O48": [9.31, 9.66, 5.37], "O51": [6.78, 0.68, 0.93], "O53": [3.24, 7.65, 7.48], "O56": [3.58, 10.67, 2.67], "O57": [1.02, 1.17, 1.25], "O61": [8.22, 9.05, 7.85], "O62": [3.09, 11.79, 6.29], "O63": [6.4, 3.9, 12.14], "O64": [1.61, 2.01, 4.78], "O66": [4.08, 1.73, 6.25], "O67": [8.46, 3.29, 0.47], "O70": [13.0, 11.49, 9.68], "O71": [6.34, 8.94, 5.16], "O72": [3.85, 2.27, 0.27], "O73": [4.11, 10.88, 12.01], "O74": [0.74, 9.49, 6.41], "O77": [10.3, 12.54, 6.83], "O78": [3.75, 8.41, 4.84], "O80": [4.36, 11.34, 8.98], "O83": [7.28, 9.19, 10.58], "O87": [6.78, 10.75, 2.45], "O89": [10.02, 11.55, 9.63], "O90": [5.0, 9.11, 0.52], "O91": [0.8, 3.95, 0.16], "O93": [6.25, 6.93, 7.14], "O94": [0.93, 11.09, -0.48], "O95": [9.83, 11.0, 2.77], "O96": [9.07, 1.91, 9.74], "O98": [2.91, 1.51, 9.91], "O101": [6.72, -0.52, 7.76], "O102": [5.6, 6.19, 10.09], "W105": [4.9, 8.11, 6.41]}}], "notes_on_the_results": {"caution": ["This cell began to crystallise in the search, at one charge or more, by the strength of its Bragg reflections. So its levels and bonds needn't be an amorphous film's, and its searched states are given no formation energy."]}}